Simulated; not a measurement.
{"formula": "Rb2ZnSnBr6", "space_group": "R-3", "property": "orbital make-up of the electronic states", "method": {"name": "r²SCAN+rVV10, with Löwdin's projections of the states", "program": "our DFT code", "known_error": "In our tests on 61 crystals, our DFT code and VASP agreed within 0.05 eV on a centre and 1 point on a share nine times in ten, but another choice of orbitals often changes a share by 10 to 60% of itself, and typically moves a centre by 0.1 eV, or by 0.3 for an early metal's d and 0.7 for a metal's p."}, "notes": ["Our DFT code projects the states on free atoms' orbitals, made orthogonal by Löwdin's method, and our own script averages over energy, so counts and shares are approximate.", "A shell's centre is the mean energy of the middle 80% of its filled states, over all its element's atoms, and its marks are the means around their 10% and 90% points. Its count includes its share of the bonds, so a formally empty shell has one too.", "In our tests against measurement (in arXiv:1505.05245 and arXiv:2007.11150), r²SCAN put the d states of Zn and Cd 1.6 to 3.2 eV too high.", "Energies are from the valence-band top, and states are counted down to −17 eV. A shell may have gaps between its marks, so its centre is a mean and needn't be a level. Weight in a distant band can pull a mark far out, and the centre too.", "The shares of the highest filled and the lowest empty state are means over any states that are degenerate with them. Those within 0.3 eV can differ, since a flatter band nearby can outweigh that state.", "These states are calculated without spin–orbit coupling, which would split Br 4p, Rb 4p and Sn 5p.", "The remaining notes are on the crystal's structure and ground state.", "The gap of a halide in r²SCAN+rVV10 is typically 25 to 35% too narrow, by our tests."], "caution": "Some of these results are doubtful; see the notes after them.", "structure": {"cell": {"a": 7.789, "c": 18.449}, "sites": [["Rb", "6c", 0, 0, 0.248], ["Zn", "3a", 0, 0, 0], ["Sn", "3b", 0, 0, 0.5], ["Br", "18f", 0.0216, 0.4532, 0.747]], "relaxed_in": "r²SCAN+rVV10", "starting_structure": "a calculated one from the Alexandria database"}, "values": {"filled_shells": {"Rb 4p": {"electrons_per_atom": 6.0, "centre_eV": -10.42, "lower_mark_eV": -10.4, "upper_mark_eV": -10.4}, "Zn 3d": {"electrons_per_atom": 10.0, "centre_eV": -6.7, "lower_mark_eV": -6.9, "upper_mark_eV": -6.4}, "Sn 5s": {"electrons_per_atom": 1.9, "centre_eV": -5.2, "lower_mark_eV": -8.2, "upper_mark_eV": -0.3}, "Sn 5p": {"electrons_per_atom": 1.5, "centre_eV": null, "lower_mark_eV": null, "upper_mark_eV": -2.3}, "Br 4p": {"electrons_per_atom": 5.6, "centre_eV": -2.42, "lower_mark_eV": -4.5, "upper_mark_eV": -1.4}}, "shares_within_0.3_eV_of_the_valence_band_top_percent": {"Br 4p": 67, "Sn 5s": 28, "Zn 3d": 2, "Sn 5p": 1, "the rest": 3}, "shares_within_0.3_eV_of_the_conduction_band_bottom_percent": {"Sn 5p": 42, "Br 4p": 12, "the rest": 45}, "shares_of_the_highest_filled_state_percent": {"Br 4p": 68, "Sn 5s": 27, "Zn 3d": 2, "the rest": 3}, "shares_of_the_lowest_empty_state_percent": {"Sn 5p": 44, "Br 4p": 9, "the rest": 47}}, "ground_state": {"method": "r²SCAN+rVV10", "program": "our DFT code", "energy_above_hull_meV_per_atom": 61, "magnetic_order": "none"}, "notes_on_the_results": {"notes": ["Part of Sn 5p lies far down, among the s bands, which pull its lower mark down to −14.7 eV, and can pull its centre too, which comes out at −5.10 eV, so neither is given as a value.", "The highest energy at which Rb 4p holds most of the states is −10.34 eV, and the next band begins 2.80 eV above that.", "The rest of the states lies in shells that aren't named, such as most elements' outer s, or in no orbital, as between the atoms. At the conduction-band bottom it is so large that the named shells are a poor description. Most metals' empty p shells aren't projected on, so their neighbours' counts and shares take in part of that weight.", "The remaining notes are on the crystal's structure and ground state.", "The crystal's relaxation began in space group R3 with 10 atoms in the primitive cell, and ended within 0.03 Å of the higher symmetry of space group R-3."]}, "run_times": {"this_property": ["Our DFT code, r²SCAN+rVV10 single point with density of states (10 atoms, 4×4×4 k-mesh, 9×9×9 k-mesh for the density of states): 27 s on 16 vCPUs (Intel Xeon)."]}}